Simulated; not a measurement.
{"fragment": "CH3CH2OH", "formula": "C2H6O", "face": "Ni(111)", "about": "Part of a network of reactions for the thermal atomic layer deposition of Ni on itself. The slab was cut from the crystal at rev-vdW-DF2's lattice (a = 3.497 Å), and is 6.1 Å thick, with its lowest 50% of atoms held. It's a magnet in rev-vdW-DF2, with up to 0.7 μB on an atom, and the learned potentials that proposed its structures take no spin. In rev-vdW-DF2's tests of this slab with Cl, CO and an adatom, a finer k-mesh than the energies' moved an energy of adsorption by up to 0.01 eV (0.8%), a wider cell (where the site was the same) by 0.007 eV (0.4%), and more held layers by 0.01 eV (0.6%), where the percentages are of those energies' mean size. r²SCAN+rVV10 makes the clean slab a stronger magnet than rev-vdW-DF2 does (0.81 μB an atom against 0.65), and can stand apart on it: counted from CH₄ and H₂, it puts a C atom 0.48 eV higher, against at most 0.13 on the pure metals without spin.", "method": "Plane-wave PAW DFT. rev-vdW-DF2 made the structures and vibrations, from starts that learned potentials proposed, and r²SCAN+rVV10, optB88-vdW and RPBE are single points on those structures. optB88-vdW is close kin to rev-vdW-DF2, so their agreement shows little, and RPBE has no dispersion, so it binds large fragments too weakly. A star marks what is adsorbed. Each fragment is alone in its cell on a clean face, where a film that grows is crowded and rough. Energies are electronic, with no zero-point energy unless they say so. The slab is Ni64, with its lowest 32 atoms held, in a cell of 0.85 nm² by 25 Å, with a dipole correction. Its k-mesh is 2×2 shifted for structures and 3×3 shifted for energies, which are extrapolated from a Gaussian smearing of 0.2 eV. Each energy had a search for lower electronic states. rev-vdW-DF2's also tested for a magnet, and the other methods have spin only where it found one. Free molecules and solids were relaxed in rev-vdW-DF2 too, in cells and meshes of their own, and each method has one cutoff for them and the slab. Atoms count as bonded within 1.22 times the sum of their covalent radii plus 0.1 Å, and hollows of different stacking aren't told apart. Wavenumbers are with the slab held still, so by the reduced mass the stretch of a bond to one of its atoms is too low, by up to about half where that atom is much the lighter.", "search": "The learned potential PET-MAD relaxed 112 starts, which were made by docking it at random sites. It then tried 64 changes to the lowest. Another learned potential relaxed 144 more starts. DFT relaxed 5 of the proposed structures.", "known_errors": ["Against 9 binding energies of H, O and small molecules on Ru, Rh and Ir, derived from measurements, the mean absolute error was 0.33 eV (29% of the mean size) in rev-vdW-DF2, 0.49 (43%) in r²SCAN+rVV10, 0.33 (29%) in optB88-vdW and 0.29 (25%) in RPBE. In rev-vdW-DF2, all of them were too strong. RPBE's error is mostly that of NH₃ and two alkanes, which it binds too weakly or not at all. In rev-vdW-DF2, 7 differences between them of over 0.2 eV (0.61 on average) were 25% off, and 100% had the right sign. So rev-vdW-DF2 missed our pass mark (0.2 eV and 25%, with differences under 50% off and 85% right in sign). Trends between faces are barely tested. No measured case had a halogen, a precursor or a large ligand, or was on Mo or a compound.", "A random 75 early fragments were searched again, about three times as hard and from another seed. In rev-vdW-DF2 that found a state over 0.1 eV lower (3% of a mean formation energy) in 6 of them, by at most 0.8 eV. The larger ones among them had had about 50 to 65 starts on PET-MAD, where later ones have 112."], "adsorption_energy_eV": {"reaction": "CH3CH2OH(g) → CH3CH2OH*", "rev-vdW-DF2": -0.65, "r²SCAN+rVV10": -0.83, "optB88-vdW": -0.73, "RPBE": 0.07, "range": "0.90 eV, 158% of their mean size (0.18 eV without RPBE)", "signs": "differ, but only by RPBE's"}, "formation_energy_eV": {"reaction": "2 CH4(g) + H2O(g) → CH3CH2OH* + 2 H2(g)", "rev-vdW-DF2": 1.01, "r²SCAN+rVV10": 1.01, "optB88-vdW": 0.92, "RPBE": 2.0, "range": "1.08 eV, 87% of their mean size (0.09 eV without RPBE)", "signs": "agree"}, "desorption": {"about": "Whole, by detailed balance with an ideal gas, assuming that every collision sticks with no barrier, on 15 sites a nm². It may react sooner. The adsorbate's atoms vibrate harmonically on a rigid slab, with imaginary modes and those under 50 cm⁻¹ raised to that, which understates the entropy of what is loosely bound.", "°C": [200, 300, 400], "rev-vdW-DF2_zero_point_change_on_adsorbing_eV": 0.02, "free_energy_of_adsorption_at_10_Pa_eV": {"rev-vdW-DF2": [0.55, 0.79, 1.02], "r²SCAN+rVV10": [0.37, 0.61, 0.84], "optB88-vdW": [0.47, 0.71, 0.95]}, "log10_rate_constant_per_s": {"rev-vdW-DF2": [9.9, 10.9, 11.6], "r²SCAN+rVV10": [8.0, 9.4, 10.3], "optB88-vdW": [9.1, 10.3, 11.1], "range": [1.9, 1.5, 1.3]}, "unbound_at_this_structure_or_too_weakly_bound_for_a_rate_in": ["RPBE"]}, "in_rev-vdW-DF2": {"bonded": "O to 1 Ni", "bonds_to_the_slab_Å": {"O8–Ni(s)": [2.11]}, "own_bonds_Å": {"C1–H2": 1.1, "C1–H3": 1.1, "C1–H4": 1.11, "C1–C5": 1.51, "C5–H6": 1.11, "C5–H7": 1.1, "C5–O8": 1.46, "O8–H9": 0.98}, "bader_charge_e": 0.02, "bader_charges_e": {"C1": 0.03, "H2": 0.01, "H3": 0.01, "H4": 0.01, "C5": 0.43, "H6": 0.01, "H7": 0.01, "O8": -1.05, "H9": 0.55}, "work_function_eV": {"clean": 5.33, "with_it": 4.33}, "d_band_centre_of_the_bonded_atoms_when_clean_eV": -1.46, "moment_of_the_cell_μB": {"clean": 41.45, "with_it": 41.34}, "largest_move_of_a_slab_atom_Å": 0.13, "wavenumbers_cm-1": "46 63 67 104 138 197 269 391 470 778 835 998 1027 1119 1214 1253 1349 1377 1415 1423 1446 2877 2885 2963 2988 3027 3528", "poses_and_their_eV_above_it_on_the_structures_mesh": [["O to 1 Ni", 0.0], ["O to 1 Ni", 0.02]], "structure_Å": "C1 0.00 0.00 3.35; H2 0.75 -0.64 3.83; H3 -0.20 0.87 4.00; H4 0.43 0.38 2.41; C5 -1.28 -0.75 3.10; H6 -2.04 -0.11 2.60; H7 -1.71 -1.15 4.03; O8 -0.99 -1.90 2.24; H9 -1.73 -2.53 2.29; Ni(s) -0.88 -1.74 0.13"}, "run_times": ["a search for a fragment's poses with the learned potential PET-MAD (73 atoms): 750 s on 16 vCPUs (Intel Xeon).", "relaxations with a learned potential, and not DFT (73 atoms): 21 s on one shared H100.", "rev-vdW-DF2 relaxation of a slab, 6 runs (64 to 73 atoms): 78 to 643 s each on 16 vCPUs (AMD EPYC, Intel Xeon).", "rev-vdW-DF2 single point on a slab, with a search for lower electronic states, 3 runs (64 to 73 atoms): 123 to 355 s each on 16 vCPUs (AMD EPYC, Intel Xeon).", "r²SCAN+rVV10 single point on a slab, with a search for lower electronic states, 2 runs (64 to 73 atoms): 797 to 859 s each on 16 vCPUs (AMD EPYC, Intel Xeon).", "optB88-vdW single point on a slab, with a search for lower electronic states, 2 runs (64 to 73 atoms): 262 to 463 s each on 16 vCPUs (Intel Xeon).", "RPBE single point on a slab, with a search for lower electronic states, 2 runs (64 to 73 atoms): 139 to 187 s each on 16 vCPUs (AMD EPYC, Intel Xeon).", "rev-vdW-DF2 force constants of an adsorbate by finite differences in the DFT code, 2 runs (73 atoms): 593 to 976 s each on 16 vCPUs (AMD EPYC, Intel Xeon)."]}